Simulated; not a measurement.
{"formula": "HoBi", "space_group": "Fm-3m", "property": "band gap", "method": {"name": "HSE06, without phonons or spin–orbit coupling", "program": "our DFT code", "known_error": "In our tests HSE06 closed several narrow gaps, of up to 0.3 eV, and an optical one of 0.75 eV. A zero can also be false where the real crystal has a lower symmetry."}, "notes": ["The remaining notes are on the crystal's structure and ground state.", "Ho is calculated as trivalent, with its 4f electrons held in the core, so their moment and levels are left out. Its PAW file is pslibrary's, regenerated with an added f projector that was set by agreement with VASP.", "The ground state's values with spin–orbit coupling are our DFT code's without it, plus the changes that VASP finds in r²SCAN, since our DFT code can't add it with our PAW files that hold 4f electrons in the core."], "structure": {"cell": {"a": 6.24}, "sites": [["Ho", "4a", 0, 0, 0], ["Bi", "4b", 0.5, 0.5, 0.5]], "relaxed_in": "r²SCAN+rVV10", "starting_structure": "a measured one from the Crystallography Open Database"}, "values": {"band_gap_eV": 0.0}, "measured": ["Measured: band gap 0 eV (metallic, no gap)."], "ground_state": {"method": "r²SCAN+rVV10", "program": "our DFT code", "energy_above_hull_meV_per_atom": 0, "band_gap_eV": 0.0, "band_gap_with_spin_orbit_eV": 0.0, "magnetic_order_without_4f_moments": "none"}, "run_times": {"this_property": ["Our DFT code, HSE06 single point with band energies (2 atoms, 6×6×6 k-mesh, bands at 1 k-point): 11 s on 16 vCPUs (AMD EPYC)."]}}